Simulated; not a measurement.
{"formula": "YHf2N3", "space_group": "P-3m1", "property": "surface energy and work function", "of": {"face": "(0 0 0 1)", "termination": "half a plane of Y, with N at 1.52 Å beneath it as cut"}, "method": {"name": "r²SCAN on a slab", "program": "dft", "known_error": "In our r²SCAN tests, work functions were 0.2 eV too low on average and up to 0.7 (37 faces of 16 crystals), and five elements' mean surface energies within 21% of measurement; compounds' are untested."}, "notes": ["The surface stress is rough: in our test on one face of a metal, it went from 0.8 to 1.9 N/m with the mesh and the thickness.", "The cut leaves half of one plane on each side, and a face that ends in a whole plane can have very different values.", "The cut breaks 32.6 Y–Hf (3.32 Å), 32.6 Y–N (2.42 Å) and 21.7 Y–Y (3.26 Å) bonds per nm², for the two new faces together.", "The slab is bare and stoichiometric. A learned potential (PET-OMat) chose its cut and starting positions, from which r²SCAN relaxed it. A reconstruction may have been missed, and no other thickness was tried.", "The values leave out spin–orbit coupling."], "structure": {"cell": {"a": 3.262, "c": 8.09}, "sites": [["Y", "1a", 0, 0, 0], ["Hf", "2d", "1/3", "2/3", 0.3379], ["N", "1b", 0, 0, 0.5], ["N", "2d", "1/3", "2/3", 0.8121]], "relaxed_in": "r²SCAN", "starting_structure": "a calculated one from the Open Quantum Materials Database", "slab": {"atoms": 24, "thickness_A": 16.2, "surface_cell": {"a": 3.26, "b": 5.65, "gamma": 90.0}}}, "values": {"surface_energy_J_per_m2": 2.24, "work_function_eV": 3.61, "tensile_surface_stress_averaged_over_directions_N_per_m": 2.6, "outer_atoms_move_out_from_slab_middle_A": {"Y": -0.14}}, "ground_state": {"method": "r²SCAN", "program": "dft", "energy_above_hull_meV_per_atom": 16, "magnetic_order": "none"}, "run_times": {"this_property": ["The learned potential PET-OMat, first guess at the structure, which DFT may not use (6 atoms): 8 s on 4 vCPUs (Intel Xeon).", "The learned potential PET-OMat, screening and relaxations of candidate slabs, 3 runs (at most 112 atoms): from 27 s (1 face) to 2.4 min (14 faces) on 16 vCPUs (AMD EPYC), summing to 3.5 min.", "r²SCAN relaxation in a fixed cell, 3 runs (cell with vacuum): from 33 s (24 atoms, 84 k-points, 5 steps) to 3.1 min (30 atoms, 48 k-points, 6 steps) on 16 vCPUs, summing to 5.3 min.", "r²SCAN single point, 2 runs (cell with vacuum): 43 s (30 atoms, 102 k-points) and 2.1 min (60 atoms, 63 k-points) on 16 vCPUs (Intel Xeon).", "r²SCAN single point, 4 runs: from 59 s (12 atoms, 1,530 k-points) to 1.8 min (12 atoms, 1,575 k-points) on 4 vCPUs (Intel Xeon), summing to 6.2 min.", "r²SCAN relaxation in a fixed cell (30 atoms, 60 k-points, cell with vacuum, 8 steps): 2.3 min on 16 vCPUs (AMD EPYC).", "r²SCAN single point (30 atoms, 119 k-points, cell with vacuum): 1.9 min on 16 vCPUs (AMD EPYC).", "r²SCAN single point (6 atoms, 2,975 k-points): 79 s on 4 vCPUs (AMD EPYC).", "Together these used 4.7 vCPU-hours.", "These runs were for 4 cuts of its faces together."]}}